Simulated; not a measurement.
{"formula": "C2H5IN6PbS", "space_group": "P2_1/c", "property": "Bader charges", "method": {"name": "r²SCAN+rVV10, with Bader's analysis of the density", "program": "our DFT code", "known_error": "In our tests on over 100 crystals, our DFT code's and VASP's mean charges of an element differed by 0.01 e in the median, and by about 0.3 e at most, in perchlorates, where our DFT code's match a calculation with all the electrons."}, "notes": ["Sites are numbered by element in the order of the structure's list, and are given only where an element's atoms differ by 0.05 e or more.", "A Bader charge is not an oxidation state: in a salt it's usually smaller, and in an alloy it also counts how the atoms share the space.", "Our own script averages the atoms' charges, and gives any maximum of the density on a bond between two like atoms of a non-metal or metalloid to those atoms.", "The values leave out spin–orbit coupling.", "The remaining notes are on the crystal's structure and ground state.", "Without spin–orbit coupling, the gap in r²SCAN+rVV10 of a halide of Tl or Pb is typically about 10% too narrow.", "With spin–orbit coupling a gap in r²SCAN+rVV10 is usually too narrow, so it needn't be nearer the real one than the gap without."], "caution": "The crystal's structure or ground state is in some doubt; see the notes after the results.", "values": {"mean_charges_e": {"Pb": 1.23, "C": 1.2, "N": -0.83, "H": 0.43, "S": -0.16, "I": -0.64}, "charges_of_unlike_sites_e": {"C1": 0.75, "C2": 1.65, "N1": -0.82, "N2": -0.85, "N3": -0.96, "N4": -0.7, "N5": -0.75, "N6": -0.89}, "mean_basin_volumes_Å3": {"Pb": 24.7, "C": 6.0, "N": 13.2, "H": 3.8, "S": 30.5, "I": 51.4}}, "structure": {"cell": {"a": 10.174, "b": 11.597, "c": 7.673, "beta": 106.68}, "sites": [["Pb", "4e", 0.1493, 0.159, 0.4263], ["C", "4e", 0.1056, 0.7373, 0.9229], ["C", "4e", 0.2493, 0.6076, 0.8789], ["N", "4e", 0.0604, 0.6343, 0.9523], ["N", "4e", 0.1522, 0.5523, 0.9271], ["N", "4e", 0.2257, 0.7223, 0.8753], ["N", "4e", 0.3054, 0.6959, 0.3191], ["N", "4e", 0.3544, 0.0589, 0.3151], ["N", "4e", 0.3639, 0.5611, 0.8506], ["H", "4e", 0.3386, 0.0734, 0.1789], ["H", "4e", 0.2433, 0.6268, 0.2719], ["H", "4e", 0.3812, 0.6681, 0.4304], ["H", "4e", 0.4457, 0.0951, 0.3837], ["H", "4e", 0.412, 0.6094, 0.7756], ["S", "4e", 0.032, 0.6315, 0.436], ["I", "4e", 0.3623, 0.1225, 0.8366]], "relaxed_in": "r²SCAN+rVV10", "starting_structure": "a measured one from the Crystallography Open Database"}, "ground_state": {"method": "r²SCAN+rVV10", "program": "our DFT code", "energy_above_hull_meV_per_atom": 256, "magnetic_order": "none"}, "notes_on_the_results": {"notes": ["The remaining notes are on the crystal's structure and ground state.", "The ground state's band edges weren't searched for again with spin–orbit coupling, so its gap with that may be too wide."]}, "run_times": {"this_property": ["Our DFT code, r²SCAN+rVV10 single point with Bader charges (64 atoms, 48 k-points): 61 s on 16 vCPUs (AMD EPYC)."]}}